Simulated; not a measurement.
{"material": "LaLuO₃/BaZr₀.₇₅Sn₀.₂₅O₃ on LaLuO₃(001)", "family": "junctions of perovskite oxides", "design": {"substrate": "LaLuO3", "face": "001", "first": "LaLuO3", "second": "BaZr0.75Sn0.25O3"}, "junction": "LaLuO₃/BaZr₀.₇₅Sn₀.₂₅O₃ on LaLuO₃(001)", "structure": "perovskite", "substrate": "LaLuO₃", "face": "(001)", "method": {"program": "dft", "version": "0.2.0 for most permittivities and relaxations of superlattices", "settings": "PAW at 520 eV. Each layer is relaxed in r²SCAN as a strained bulk crystal. Its band edges are those of a dielectric-dependent hybrid, which is PBE0 with its share of exact exchange set once to the inverse of the layer's electronic permittivity in r²SCAN. r²SCAN adds the shifts from a finer k-mesh and from spin–orbit coupling. The potentials at the atoms of an r²SCAN superlattice line up the two layers, whose middles are held while the interfaces relax, and the barriers are the mean of its two interfaces'."}, "check_against_measurements": {"summary": "The barrier for holes was compared with five measured junctions (Schafranek et al., 2011; Treske et al., 2015; Baniecki et al., 2017; Kim et al., 2019; Hoffmann et al., 2026), which are too few for a verdict. Two of the five are photoemission values that their authors think 0.3 and 0.4 eV too small, and two more junctions were left out since laboratories disagree. Its mean error was 0.58 eV in a value, more than the measured values' mean size of 0.34 eV, and 0.43 eV in a change between two junctions, which beats predicting no change (0.73 eV) only through one of the five. Two barriers calculated as 1.1 eV were measured as 0.16 and 0.30 eV, and one calculated as −0.54 eV as 0.15 eV. HSE06, which hadn't been chosen beforehand, did better on the same five, with 0.37 eV in a value and 0.16 eV in a change. The barrier for electrons did worse than predicting no change, with a mean error of 1.2 eV on six junctions, whose values were derived from valence offsets and gaps, or from tunnelling fits that their authors call underestimates (Kim et al., 2017 and 2019; Cho et al., 2021). Alloys and the gaps are unchecked.", "properties": {"barrier for holes": {"bar": "missed, with too few cases, an error in a change of 0.43 eV, against a bar of 0.35 and 0.73 for predicting no change, and an error in a value of 0.58 eV, against a bar of 0.17", "least_change_taken_as_resolved": "0.75 eV"}}, "failed": {"barrier for electrons": "an error in a change of 0.83 eV, against a bar of 0.13 and 0.27 for predicting no change"}}, "warnings": "An alloy is one small ordered cell, the interfaces are undoped, and the atoms don't vibrate. Whether a layer could be grown, or would relax its strain, separate or take another structure, is untested. Each bulk layer keeps a centre of inversion, so a ferroelectric is calculated unpolarised. The superlattice's free planes can polarise. In five junctions with a titanate, barring their moves in the plane changed the r²SCAN line-up by up to 0.05 eV. Relaxed in the DFT code's r²SCAN, eleven alloys' lattice constants lay from 0.1% below to 0.8% above the interpolated ones, so an alloy's strains can be out by that much. Two B cations in equal amounts are in rock-salt order, whose gap may be far from a random alloy's. The layers share an AO plane at one interface and a BO₂ plane at the other, and the barriers are the mean of the two. Those planes leave no charge even where the cations' valences differ, so any electron gas is left out.", "definitions": "The barrier for electrons is the second layer's conduction edge less the first's, and that for holes is the first's valence edge less the second's. Of the four methods, the last is the result, and the only one that the check against measurements speaks of. The substrate only sets the lattice in the plane. Strain is positive under tension, against a lattice that in an alloy is interpolated linearly between calculated ones.", "barriers_from_the_first_layer_into_the_second_eV": {"r²SCAN": {"electrons": -1.424, "holes": 0.75}, "HSE06": {"electrons": -1.859, "holes": 0.512}, "dielectric-dependent hybrid": {"electrons": -1.846, "holes": 0.523}, "that hybrid with spin–orbit coupling": {"electrons": -1.856, "holes": 0.734}}, "calculated_alignment": "staggered (type II)", "layers": [{"material": "LaLuO₃", "is_an_ordered_model_of_an_alloy": false, "strains_along_the_cell_vectors_in_the_plane_percent": [0.0, 0.0], "principal_strains_in_the_plane_percent": [0.0, 0.0], "strain_along_the_growth_percent": 0.03, "mean_bonds_A": {"Lu–O": 2.211}, "warning": "The spin–orbit shift of a valence edge with Lu 4f in it is r²SCAN's, and is too large. In LaLuO₃ the DFT code gives 0.21 eV in r²SCAN, and 0.04 eV in the hybrid itself.", "mean_B_O_B_angles_degrees": {"in the plane": 143.3, "across the plane": 139.9}, "electronic_permittivity_r2scan": 4.36, "share_of_exact_exchange": 0.229, "orbitals_of_the_edges_r2scan": {"valence": {"O 2p": 0.685, "Lu 5p": 0.006, "Lu 4f": 0.269, "La 5p": 0.005, "La 5d": 0.026, "La 4f": 0.008}, "conduction": {"O 2p": 0.017, "Lu 5d": 0.306, "La 5d": 0.125, "La 4f": 0.551}}, "gap_eV": {"r²SCAN": 4.587, "HSE06": 6.241, "dielectric-dependent hybrid": 6.767, "that hybrid with spin–orbit coupling": 6.562}, "structure_before_relaxing_A": {"symbols": ["O", "O", "O", "O", "O", "O", "O", "O", "O", "O", "O", "O", "Lu", "Lu", "Lu", "Lu", "La", "La", "La", "La"], "cell": [[5.915, 0.0, 0.0], [0.0, 5.915, 0.0], [0.0, 0.0, 8.365]], "positions": [[1.330875, 1.626625, -0.209127], [4.288375, 1.330875, 0.209127], [1.626625, 4.584125, -0.209127], [4.584125, 4.288375, 0.209127], [0.295747, 0.0, 2.09125], [2.661753, 2.9575, 2.09125], [1.330875, 1.626625, 4.391627], [4.288375, 1.330875, 3.973373], [1.626625, 4.584125, 4.391627], [4.584125, 4.288375, 3.973373], [-0.295747, 0.0, 6.27375], [3.253247, 2.9575, 6.27375], [0.0, 0.0, 0.0], [2.9575, 2.9575, 0.0], [0.0, 0.0, 4.1825], [2.9575, 2.9575, 4.1825], [2.9575, 0.0, 2.09125], [0.0, 2.9575, 2.09125], [2.9575, 0.0, 6.27375], [0.0, 2.9575, 6.27375]]}, "structure_after_relaxing_A": {"symbols": ["O", "O", "O", "O", "O", "O", "O", "O", "O", "O", "O", "O", "Lu", "Lu", "Lu", "Lu", "La", "La", "La", "La"], "cell": [[5.915, 0.0, 0.0], [0.0, 5.915, 0.0], [0.0, 0.0, 8.367468]], "positions": [[1.164442, 1.797795, 7.836551], [4.121942, 1.159705, 0.530917], [1.793058, 4.755295, 7.836551], [4.750558, 4.117205, 0.530917], [0.707586, 0.289029, 2.091867], [2.249914, 3.246529, 2.091867], [1.164442, 1.797795, 4.714651], [4.121942, 1.159705, 3.652817], [1.793058, 4.755295, 4.714651], [4.750558, 4.117205, 3.652817], [5.207414, -0.289029, 6.275601], [3.665086, 2.668471, 6.275601], [0.0, 0.0, -0.0], [2.9575, 2.9575, -0.0], [0.0, 0.0, 4.183734], [2.9575, 2.9575, 4.183734], [3.028921, -0.263099, 2.091867], [-0.071421, 2.694401, 2.091867], [2.886079, 0.263099, 6.275601], [0.071421, 3.220599, 6.275601]]}}, {"material": "BaZr₀.₇₅Sn₀.₂₅O₃", "is_an_ordered_model_of_an_alloy": true, "strains_along_the_cell_vectors_in_the_plane_percent": [-0.1, -0.1], "principal_strains_in_the_plane_percent": [-0.1, -0.1], "strain_along_the_growth_percent": 0.02, "mean_bonds_A": {"Zr–O": 2.097, "Sn–O": 2.078}, "mean_B_O_B_angles_degrees": {"in the plane": 179.8, "across the plane": 180.0}, "electronic_permittivity_r2scan": 4.38, "share_of_exact_exchange": 0.228, "orbitals_of_the_edges_r2scan": {"valence": {"O 2p": 1.0}, "conduction": {"Zr 4d": 0.997}}, "gap_eV": {"r²SCAN": 3.913, "HSE06": 4.894, "dielectric-dependent hybrid": 5.444, "that hybrid with spin–orbit coupling": 5.441}, "structure_before_relaxing_A": {"symbols": ["O", "O", "O", "O", "O", "O", "O", "O", "O", "O", "O", "O", "Zr", "Zr", "Zr", "Sn", "Ba", "Ba", "Ba", "Ba"], "cell": [[5.915, 0.0, 0.0], [0.0, 5.915, 0.0], [0.0, 0.0, 8.378095]], "positions": [[1.330875, 1.626625, -0.209466], [4.288375, 1.330875, 0.209466], [1.626625, 4.584125, -0.209466], [4.584125, 4.288375, 0.209466], [0.29573, 0.0, 2.094524], [2.66177, 2.9575, 2.094524], [1.330875, 1.626625, 4.398514], [4.288375, 1.330875, 3.979581], [1.626625, 4.584125, 4.398514], [4.584125, 4.288375, 3.979581], [-0.29573, 0.0, 6.283571], [3.25323, 2.9575, 6.283571], [0.0, 0.0, 0.0], [2.9575, 2.9575, 0.0], [0.0, 0.0, 4.189047], [2.9575, 2.9575, 4.189047], [2.9575, 0.0, 2.094524], [0.0, 2.9575, 2.094524], [2.9575, 0.0, 6.283571], [0.0, 2.9575, 6.283571]]}, "structure_after_relaxing_A": {"symbols": ["O", "O", "O", "O", "O", "O", "O", "O", "O", "O", "O", "O", "Zr", "Zr", "Zr", "Sn", "Ba", "Ba", "Ba", "Ba"], "cell": [[5.915, 0.0, 0.0], [0.0, 5.915, 0.0], [9e-05, 0.00041, 8.375021]], "positions": [[1.475481, 1.483835, 8.375961], [4.431535, 1.475342, -0.000842], [1.483554, 4.440068, 8.375863], [4.439608, 4.431575, -0.00094], [-0.000427, 0.000696, 2.098584], [2.957852, 2.957947, 2.11017], [1.488873, 1.486297, 4.186603], [4.42894, 1.48902, 4.188272], [1.48615, 4.42639, 4.186749], [4.426217, 4.429113, 4.188418], [5.915517, -0.000286, 6.276437], [2.957238, 2.957463, 6.264851], [-0.0, -0.0, 0.0], [2.9575, 2.9575, 0.0], [4.5e-05, 0.000205, 4.18751], [2.957545, 2.957705, 4.18751], [2.957969, 0.000327, 2.105018], [-0.000404, 2.958076, 2.105013], [2.957121, 8.3e-05, 6.270003], [0.000494, 2.957334, 6.270008]]}}], "superlattice": {"thicknesses_A": {"BaZr₀.₇₅Sn₀.₂₅O₃": 23.0, "LaLuO₃": 27.2}, "atoms_held": [1, 3, 6, 8, 11, 14, 17, 20, 23, 26, 29, 31, 34, 36, 39, 42, 45, 48, 51, 53, 56, 59, 63, 66, 70, 73, 76, 79, 82, 85, 89, 92, 95, 98, 102, 105, 108, 111, 115, 118], "structure_before_relaxing_A": {"symbols": ["O", "O", "O", "O", "O", "O", "O", "O", "O", "O", "O", "O", "O", "O", "O", "O", "O", "O", "O", "O", "O", "O", "O", "O", "O", "O", "O", "O", "O", "O", "O", "O", "O", "Zr", "Zr", "Zr", "Zr", "Zr", "Zr", "Zr", "Zr", "Sn", "Sn", "Sn", "Ba", "Ba", "Ba", "Ba", "Ba", "Ba", "Ba", "Ba", "Ba", "Ba", "Ba", "O", "O", "O", "O", "O", "O", "O", "O", "O", "O", "O", "O", "O", "O", "O", "O", "O", "O", "O", "O", "O", "O", "O", "O", "O", "O", "O", "O", "O", "O", "O", "O", "O", "O", "O", "O", "O", "O", "O", "Lu", "Lu", "Lu", "Lu", "Lu", "Lu", "Lu", "Lu", "Lu", "Lu", "Lu", "Lu", "Lu", "La", "La", "La", "La", "La", "La", "La", "La", "La", "La", "La", "La", "La"], "cell": [[5.915, 0.0, 0.0], [0.0, 5.915, 0.0], [0.000248, 0.001128, 50.225579]], "positions": [[1.475391, 1.483425, 0.00094], [1.475481, 1.483835, 8.375961], [1.475571, 1.484245, 16.750982], [4.431625, 1.475752, 8.374179], [4.431715, 1.476162, 16.7492], [1.483464, 4.439658, 0.000842], [1.483554, 4.440068, 8.375863], [1.483644, 4.440478, 16.750884], [4.439698, 4.431985, 8.374081], [4.439788, 4.432395, 16.749102], [5.914573, 0.000696, 2.098584], [5.914663, 0.001106, 10.473605], [5.914753, 0.001516, 18.848626], [2.957852, 2.957947, 2.11017], [2.957942, 2.958357, 10.485191], [2.958032, 2.958767, 18.860212], [1.488873, 1.486297, 4.186603], [1.488963, 1.486707, 12.561624], [1.489053, 1.487117, 20.936645], [4.42894, 1.48902, 4.188272], [4.42903, 1.48943, 12.563293], [4.42912, 1.48984, 20.938314], [1.48615, 4.42639, 4.186749], [1.48624, 4.4268, 12.56177], [1.48633, 4.42721, 20.936791], [4.426217, 4.429113, 4.188418], [4.426307, 4.429523, 12.563439], [4.426397, 4.429933, 20.93846], [0.000517, 5.914714, 6.276437], [0.000607, 5.915124, 14.651458], [2.957238, 2.957463, 6.264851], [2.957328, 2.957873, 14.639872], [2.957418, 2.958283, 23.014893], [0.0, 0.0, 0.0], [9e-05, 0.00041, 8.375021], [0.00018, 0.00082, 16.750042], [2.95759, 2.95791, 8.375021], [2.95768, 2.95832, 16.750042], [4.5e-05, 0.000205, 4.18751], [0.000135, 0.000615, 12.562531], [0.000225, 0.001025, 20.937552], [2.957545, 2.957705, 4.18751], [2.957635, 2.958115, 12.562531], [2.957725, 2.958525, 20.937552], [2.957969, 0.000327, 2.105018], [2.958059, 0.000737, 10.480039], [2.958149, 0.001147, 18.85506], [5.914596, 2.958076, 2.105013], [5.914686, 2.958486, 10.480034], [5.914776, 2.958896, 18.855055], [2.957121, 5.915083, 6.270003], [2.957211, 0.000493, 14.645024], [0.000494, 2.957334, 6.270008], [0.000584, 2.957744, 14.645029], [0.000674, 2.958154, 23.02005], [1.16469, 1.798922, 24.592258], [1.16469, 1.798922, 32.959726], [1.16469, 1.798922, 41.327194], [4.12219, 1.160832, 25.654092], [4.12219, 1.160832, 34.02156], [4.12219, 1.160832, 42.389028], [4.121942, 1.159705, 0.530917], [1.793306, 4.756422, 24.592258], [1.793306, 4.756422, 32.959726], [1.793306, 4.756422, 41.327194], [4.750806, 4.118332, 25.654092], [4.750806, 4.118332, 34.02156], [4.750806, 4.118332, 42.389028], [4.750558, 4.117205, 0.530917], [0.707834, 0.290156, 27.215042], [0.707834, 0.290156, 35.58251], [0.707834, 0.290156, 43.949978], [2.250162, 3.247656, 27.215042], [2.250162, 3.247656, 35.58251], [2.250162, 3.247656, 43.949978], [1.16469, 1.798922, 29.837826], [1.16469, 1.798922, 38.205294], [1.16469, 1.798922, 46.572762], [4.12219, 1.160832, 28.775992], [4.12219, 1.160832, 37.14346], [4.12219, 1.160832, 45.510928], [1.793305, 4.756422, 29.837826], [1.793306, 4.756422, 38.205294], [1.793306, 4.756422, 46.572762], [4.750806, 4.118332, 28.775992], [4.750806, 4.118332, 37.14346], [4.750806, 4.118332, 45.510928], [5.207662, 5.627098, 23.031308], [5.207662, 5.627099, 31.398776], [5.207662, 5.627098, 39.766244], [5.207661, 5.627099, 48.133712], [3.665334, 2.669598, 31.398776], [3.665334, 2.669598, 39.766244], [3.665333, 2.669598, 48.133712], [0.000248, 0.001127, 25.123175], [0.000248, 0.001127, 33.490643], [0.000248, 0.001127, 41.858111], [2.957747, 2.958628, 25.123175], [2.957747, 2.958628, 33.490643], [2.957748, 2.958627, 41.858111], [2.9575, 2.9575, 0.0], [0.000248, 0.001127, 29.306909], [0.000248, 0.001127, 37.674377], [0.000248, 0.001127, 46.041845], [2.957748, 2.958628, 29.306909], [2.957748, 2.958628, 37.674377], [2.957748, 2.958628, 46.041845], [3.029169, 5.653028, 27.215042], [3.029169, 5.653028, 35.58251], [3.029169, 5.653028, 43.949978], [5.843827, 2.695528, 27.215042], [5.843827, 2.695528, 35.58251], [5.843827, 2.695528, 43.949978], [2.886326, 0.264226, 23.031308], [2.886326, 0.264226, 31.398776], [2.886326, 0.264226, 39.766244], [2.886326, 0.264226, 48.133712], [0.071669, 3.221726, 31.398776], [0.071669, 3.221726, 39.766244], [0.071669, 3.221726, 48.133712]]}, "structure_after_relaxing_A": {"symbols": ["O", "O", "O", "O", "O", "O", "O", "O", "O", "O", "O", "O", "O", "O", "O", "O", "O", "O", "O", "O", "O", "O", "O", "O", "O", "O", "O", "O", "O", "O", "O", "O", "O", "Zr", "Zr", "Zr", "Zr", "Zr", "Zr", "Zr", "Zr", "Sn", "Sn", "Sn", "Ba", "Ba", "Ba", "Ba", "Ba", "Ba", "Ba", "Ba", "Ba", "Ba", "Ba", "O", "O", "O", "O", "O", "O", "O", "O", "O", "O", "O", "O", "O", "O", "O", "O", "O", "O", "O", "O", "O", "O", "O", "O", "O", "O", "O", "O", "O", "O", "O", "O", "O", "O", "O", "O", "O", "O", "O", "Lu", "Lu", "Lu", "Lu", "Lu", "Lu", "Lu", "Lu", "Lu", "Lu", "Lu", "Lu", "Lu", "La", "La", "La", "La", "La", "La", "La", "La", "La", "La", "La", "La", "La"], "cell": [[5.915, 0.0, 0.0], [0.0, 5.915, 0.0], [0.000248, 0.001128, 50.225579]], "positions": [[1.191442, 1.673583, -0.459776], [1.475481, 1.483835, 8.375961], [1.47719, 1.476751, 16.709737], [4.431625, 1.475752, 8.374179], [4.435552, 1.485912, 16.814679], [1.679492, 4.718947, -0.467327], [1.483554, 4.440068, 8.375863], [1.468106, 4.428675, 16.684688], [4.439698, 4.431985, 8.374081], [4.426852, 4.437529, 16.795921], [6.09261, 0.019949, 2.06399], [5.914663, 0.001106, 10.473605], [6.051616, -0.035575, 18.851649], [2.789412, 2.968321, 2.149226], [2.957942, 2.958357, 10.485191], [2.78982, 2.985984, 18.867096], [1.507551, 1.440233, 4.279536], [1.488963, 1.486707, 12.561624], [1.504183, 1.473733, 21.096566], [4.442028, 1.486322, 4.139132], [4.42903, 1.48943, 12.563293], [4.421535, 1.469192, 20.725719], [1.44756, 4.392044, 4.278864], [1.48624, 4.4268, 12.56177], [1.567368, 4.507994, 21.165694], [4.410394, 4.435487, 4.13999], [4.426307, 4.429523, 12.563439], [4.441742, 4.422806, 20.791711], [-0.046738, 5.912563, 6.27845], [0.000607, 5.915124, 14.651458], [3.002416, 2.952876, 6.26914], [2.957328, 2.957873, 14.639872], [3.226708, 2.716462, 22.948999], [-0.075651, 0.013136, -0.045585], [9e-05, 0.00041, 8.375021], [0.007852, -0.00184, 16.75306], [2.95759, 2.95791, 8.375021], [2.939058, 2.960769, 16.748419], [0.011692, -0.014343, 4.190558], [0.000135, 0.000615, 12.562531], [-0.01298, 0.014333, 20.945465], [2.941989, 2.943904, 4.192543], [2.957635, 2.958115, 12.562531], [2.977398, 2.975646, 20.934188], [2.947944, -0.030937, 2.168787], [2.958059, 0.000737, 10.480039], [2.956953, 0.002004, 18.853863], [5.912121, 2.922866, 2.166701], [5.914686, 2.958486, 10.480034], [5.902508, 2.960079, 18.830519], [2.963109, 5.908791, 6.277534], [2.957211, 0.000493, 14.645024], [-0.008015, 2.949732, 6.27789], [0.000584, 2.957744, 14.645029], [0.018288, 3.04059, 23.007845], [1.10781, 1.864103, 24.923058], [1.16469, 1.798922, 32.959726], [1.167814, 1.80024, 41.323534], [4.091458, 1.124257, 25.424404], [4.12219, 1.160832, 34.02156], [4.134148, 1.180303, 42.40009], [4.128122, 1.093754, 0.138311], [1.952999, 4.897849, 24.620005], [1.793306, 4.756422, 32.959726], [1.78663, 4.756935, 41.320147], [4.761282, 4.125008, 25.610463], [4.750806, 4.118332, 34.02156], [4.73511, 4.139768, 42.406486], [4.83182, 4.116481, 0.134764], [0.705977, 0.236493, 27.229772], [0.707834, 0.290156, 35.58251], [0.721856, 0.303891, 43.94544], [2.282865, 3.299193, 27.218474], [2.250162, 3.247656, 35.58251], [2.234461, 3.261695, 43.94254], [1.194786, 1.792726, 29.827901], [1.16469, 1.798922, 38.205294], [1.167238, 1.800797, 46.597244], [4.157127, 1.194999, 28.691144], [4.12219, 1.160832, 37.14346], [4.133187, 1.172506, 45.512292], [1.781686, 4.739561, 29.870877], [1.793306, 4.756422, 38.205294], [1.804697, 4.771263, 46.58424], [4.758246, 4.136907, 28.753547], [4.750806, 4.118332, 37.14346], [4.754929, 4.125897, 45.533476], [5.436449, 5.9176, 22.97499], [5.201206, 5.633086, 31.397676], [5.207662, 5.627098, 39.766244], [5.290287, 5.693791, 48.131214], [3.680772, 2.665926, 31.394075], [3.665334, 2.669598, 39.766244], [3.60943, 2.703978, 48.096581], [0.077106, -0.020131, 25.146036], [0.000248, 0.001127, 33.490643], [0.003893, 0.007328, 41.856178], [2.923459, 2.968843, 25.142418], [2.957747, 2.958628, 33.490643], [2.95223, 2.964907, 41.856744], [3.000128, 2.989881, -0.025193], [0.004333, 0.002625, 29.302942], [0.000248, 0.001127, 37.674377], [0.027394, 0.007214, 46.025963], [2.987686, 2.975982, 29.30251], [2.957748, 2.958628, 37.674377], [2.935782, 2.966169, 46.029626], [3.061121, 5.674095, 27.146701], [3.029169, 5.653028, 35.58251], [3.044343, 5.661142, 43.954396], [5.894074, 2.695961, 27.178401], [5.843827, 2.695528, 35.58251], [5.827697, 2.702508, 43.952957], [3.037379, 0.215227, 23.036132], [2.8794, 0.265819, 31.400569], [2.886326, 0.264226, 39.766244], [2.894731, 0.280324, 48.163893], [0.092347, 3.226275, 31.383656], [0.071669, 3.221726, 39.766244], [0.027633, 3.212923, 48.161191]]}}, "run_times": ["r²SCAN relaxation of a strained layer in the DFT code, 4 runs (20 atoms): 44 to 188 s each on 16 vCPUs (AMD EPYC, Intel Xeon).", "r²SCAN bands and permittivity of a strained layer in the DFT code, 2 runs (20 atoms): 99 to 189 s each on 16 vCPUs (AMD EPYC).", "r²SCAN, HSE06, dielectric-dependent hybrid and spin–orbit levels of a strained layer in the DFT code, 2 runs (20 atoms): 180 to 325 s each on 16 vCPUs (AMD EPYC, Intel Xeon).", "r²SCAN relaxation of the superlattice (120 atoms): 281 s on 16 vCPUs (AMD EPYC)."]}